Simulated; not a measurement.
{"material": "amorphous Hf₅₅Y₄₀Ba₅ oxide", "family": "amorphous high-κ oxides", "design": {"base": "Hf", "second": "Y", "second_percent": 40, "third": "Ba", "third_percent": 5, "fourth": null, "fourth_percent": 0, "nitrogen": 0}, "nominal_atomic_percent": {"Ba": 1.82, "Hf": 20.0, "O": 63.64, "Y": 14.55}, "method": "The learned potential PET-MAD-S 1.6 cooled 6 melts of about 99 atoms (starting temperature 4200 to 4500 K) at 95 to 830 K/ps, with its pressure corrected to DFT's, to 45% of their starting temperature, and then to 300 K in a few ps. r²SCAN+rVV10 then relaxed each glass's atoms and volume at 0 K. Springs kept the hot anions from pairing. So fast a quench leaves more disorder than a real glass has, and the composition may really crystallise or unmix. VASP then calculated the cells in r²SCAN+rVV10 at one k-point, without spin. A cell counts as relaxed if no force is over 0.15 eV/Å. A learned potential proposes how the ions follow a strain or a field, and directions in which it slides are pinned. That can leave one cell's modulus a fifth too high. The moduli are Voigt's averages, an upper bound. Neighbours are counted within 1.32 times the cation's usual distance to its three nearest anions, and their means are over the cations. The mean bond length averages each kind of bond's median. The formation energy is from the elements' crystals and molecules, whose runs had their own cutoff and k-meshes, with no correction. The electrons' responses are plain r²SCAN's. The spectrum is of independent electrons on a finer mesh, with the empty bands raised by HSE06's shift. Tauc's line is fitted where α is 30,000 to 200,000 per cm, and no gap is given where it ends well below the cells' lowest transitions. The index is at 633 nm, from ε∞ in a finite field, with that spectrum's dispersion.", "check_against_measurements": {"summary": "Against measurements on dense films and bulk glasses of oxides and oxynitrides, this method's mean error, and its root-mean-square error in a change, were: density 1% low and 5% (45 cases); Young's modulus 18% low and 21% (29 cases); index 1% high and 3% (34 cases); dielectric constant κ 3% low and 37% (76 cases); Tauc gap 13% low and 23% (31 cases, and 1 with no value). Over amorphous materials of all sorts, they were 1% high and 2% for 50 bond lengths, and 1% high and 13% for 53 coordination numbers. No formation energy or thermal conductivity was compared.", "properties": {"density": {"bar": "met", "least_change_taken_as_resolved": "12%"}, "Young's modulus": {"bar": "missed, with an error in a change of 21% (23% among films), against a bar of 11% and 64% for predicting no change", "least_change_taken_as_resolved": "26%"}, "refractive index": {"bar": "missed, with an error in a change of 4.1% among films, against a bar of 3.5% and 19% for predicting no change", "least_change_taken_as_resolved": "7%"}, "dielectric constant κ": {"bar": "missed, with an error in a change of 37% (45% among films), against a bar of 15% and 90% for predicting no change", "least_change_taken_as_resolved": "57%"}, "Tauc gap": {"bar": "missed, with an error in a change of 23%, against a bar of 9% and 39% for predicting no change", "least_change_taken_as_resolved": "26%"}, "mean bond length": {"bar": "missed, with an error in a change of 2.7% among films, against a bar of 2% and 22% for predicting no change", "least_change_taken_as_resolved": "4%"}, "mean coordination number": {"bar": "missed, with an error in a change of 13% (15% among films), against a bar of 10% and 69% for predicting no change", "least_change_taken_as_resolved": "17%"}}}, "density_g_per_cm3": {"mean": 7.544, "standard_error": 0.101, "cells": 6}, "youngs_modulus_gpa": {"mean": 122.91, "standard_error": 7.654, "cells": 6}, "refractive_index": {"mean": 2.023, "standard_error": 0.017, "cells": 4}, "static_dielectric_constant": {"mean": 17.803, "standard_error": 1.132, "cells": 4}, "tauc_gap_ev": {"mean": 5.447, "standard_error": 0.05, "cells": 4}, "mean_coordination": {"mean": 6.444, "standard_error": 0.092, "cells": 6}, "mean_bond_length_angstrom": {"mean": 2.228, "standard_error": 0.005, "cells": 6}, "formation_energy_ev_per_atom": {"mean": -3.775, "standard_error": 0.011, "cells": 6}, "reuss_lower_bound_on_youngs_modulus_gpa": 106.82, "neighbours": {"Ba": {"O": {"number": 8.364, "median_distance_angstrom": 2.789}}, "Hf": {"O": {"number": 6.134, "median_distance_angstrom": 2.095}}, "O": {"Ba": {"number": 0.243, "median_distance_angstrom": 2.789}, "Hf": {"number": 1.931, "median_distance_angstrom": 2.095}, "Y": {"number": 1.508, "median_distance_angstrom": 2.309}}, "Y": {"O": {"number": 6.628, "median_distance_angstrom": 2.309}}}, "spectrum": {"note": "Near and below the gap it includes the defect states that so fast a quench leaves.", "photon_energy_ev": [4.4, 4.9, 5.4, 5.9, 6.4, 6.9, 7.4, 7.9, 8.4], "epsilon_2": [0.0, 0.001, 0.035, 0.266, 0.996, 2.24, 3.614, 4.597, 5.065]}, "notes_on_the_results": {"remarks": ["2 of the 6 melts showed Bragg peaks at first, and ended amorphous only when cooled again, faster.", "HSE06's highest filled and lowest empty levels at Γ, which may be a defect's, lie 5.24, 4.91, 5.39, 5.51 eV apart in the cells. It puts the six levels on each side of the gap 1.08 eV further apart, on average, than r²SCAN does.", "Tauc's line is fitted to the cells' mean r²SCAN spectrum of independent electrons, raised by that much, where α is 30,000 to 200,000 cm⁻¹. α first reaches 10,000 cm⁻¹ at 5.60 eV and 100,000 cm⁻¹ at 6.30 eV.", "The cells' own indices are 2.059, 1.975, 2.026, 2.032, and those cells' mean density is 7.498 g/cm³."]}, "run_times": ["melt and quench on the learned potential PET-MAD-S 1.6 (with VASP's single points, to correct its pressure), 6 runs (96 to 102 atoms): 6,991 to 13,903 s each on 4 vCPUs (AMD EPYC).", "r²SCAN+rVV10 relaxation in VASP, 6 runs (96 to 102 atoms): 314 to 1,341 s each on 16 vCPUs (AMD EPYC, Intel Xeon).", "r²SCAN response to a field in VASP, 4 runs (96 to 102 atoms): 1,652 to 3,046 s each on 16 vCPUs (AMD EPYC).", "r²SCAN+rVV10 force constants in VASP, 4 runs (96 to 102 atoms): 759 to 1,175 s each on 16 vCPUs (AMD EPYC).", "r²SCAN+rVV10 elastic constants in VASP, 6 runs (96 to 102 atoms): 812 to 1,755 s each on 16 vCPUs (AMD EPYC, Intel Xeon).", "HSE06 levels in VASP, 4 runs (96 to 102 atoms): 264 to 490 s each on 16 vCPUs (AMD EPYC, Intel Xeon).", "r²SCAN optical spectrum in VASP, 4 runs (96 to 102 atoms): 691 to 968 s each on 16 vCPUs (AMD EPYC, Intel Xeon)."]}